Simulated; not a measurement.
{"formula": "Pa3NpN7", "space_group": "Cmcm", "property": "orbital make-up of the electronic states", "method": {"name": "r²SCAN, with Löwdin's projections of the states", "program": "our DFT code", "known_error": "In our tests on 61 crystals, our DFT code and VASP agreed within 0.05 eV on a centre and 1 point on a share nine times in ten, but another choice of orbitals often changes a share by 10 to 60% of itself, and typically moves a centre by 0.1 eV, or by 0.3 for an early metal's d and 0.7 for a metal's p."}, "notes": ["Our DFT code projects the states on free atoms' orbitals, made orthogonal by Löwdin's method, and our own script averages over energy, so counts and shares are approximate.", "A shell's centre is the mean energy of the middle 80% of its filled states, over all its element's atoms, and its marks are the means around their 10% and 90% points. Its count includes its share of the bonds, so a formally empty shell has one too.", "What a shell has below the lowest energy that is counted, as in the 2s bands of N, O and F, is left out, so its count can be short.", "Energies are from the valence-band top, and states are counted down to −12 eV. A shell may have gaps between its marks, so its centre is a mean and needn't be a level. Weight in a distant band can pull a mark far out, and the centre too.", "In reality the 5f states of Pa and Np are much changed by spin–orbit coupling and by correlation, which are left out, so their figures are only a rough guide.", "The shares of the highest filled and the lowest empty state are means over any states that are degenerate with them. Those within 0.3 eV can differ, since a flatter band nearby can outweigh that state.", "The rest of the states lies in shells that aren't named, such as most elements' outer s, or in no orbital, as between the atoms. Most metals' empty p shells aren't projected on, so their neighbours' counts and shares take in part of that weight.", "The d shells of Pa and Np are wide enough to take in part of the neighbours' states, so their weight in the filled states can be too high.", "The remaining notes are on the crystal's structure and ground state.", "Few compounds of Pa have been made, so a missing competing phase is likelier than usual.", "A partly filled 5f shell has several states in r²SCAN, and a calculation can end in one that is up to 0.1 eV per atom above the lowest, with another gap and another ranking of the magnetic orders.", "The ground state's moments on neptunium are the spins alone, without the orbital moments that spin–orbit coupling brings. The real moments on neptunium, and their order, may be quite different, or they may vanish.", "r²SCAN puts the filled 5f levels of neptunium too high and the empty ones too low, so the real gap may be much wider than r²SCAN's.", "With spin–orbit coupling a gap in r²SCAN is usually too narrow, so it needn't be nearer the real one than the gap without.", "r²SCAN can choose the wrong magnetic order, or give one to a crystal that really has none."], "caution": "The crystal's structure or ground state is in some doubt; see the notes after the results.", "values": {"filled_shells": {"Pa 6d": {"electrons_per_atom": 1.8, "centre_eV": -3.3, "lower_mark_eV": -7.1, "upper_mark_eV": -1.7}, "Pa 5f": {"electrons_per_atom": 1.5, "centre_eV": -1.7, "lower_mark_eV": -3.9, "upper_mark_eV": -0.7}, "Np 6d": {"electrons_per_atom": 1.8, "centre_eV": -3.39, "lower_mark_eV": -5.8, "upper_mark_eV": -1.6}, "Np 5f": {"electrons_per_atom": 3.8, "centre_eV": -1.27, "lower_mark_eV": -3.1, "upper_mark_eV": -0.1}, "N 2p": {"electrons_per_atom": 3.7, "centre_eV": -2.42, "lower_mark_eV": -4.1, "upper_mark_eV": -0.8}}, "shares_within_0.3_eV_of_the_valence_band_top_percent": {"Np 5f": 81, "N 2p": 11, "Pa 5f": 4, "Pa 6d": 1, "Np 6d": 1, "the rest": 2}, "shares_within_0.3_eV_of_the_conduction_band_bottom_percent": {"Np 5f": 48, "Pa 5f": 38, "Pa 6d": 5, "N 2p": 4, "Np 6d": 2, "the rest": 2}, "shares_of_the_highest_filled_state_percent": {"Np 5f": 93, "N 2p": 4, "Pa 5f": 2}, "shares_of_the_lowest_empty_state_percent": {"Np 5f": 62, "Pa 5f": 31, "N 2p": 5, "Pa 6d": 1, "the rest": 1}, "other_spins_edge_below_the_valence_band_top_eV": 0.15, "other_spins_edge_above_the_conduction_band_bottom_eV": 0.17, "top_and_bottom_have_opposite_spins": false}, "structure": {"cell": {"a": 7.574, "b": 10.757, "c": 7.59}, "sites": [["Pa", "4a", 0, 0, 0], ["Pa", "8g", 0.2347, 0.2613, 0.25], ["Np", "4b", 0, 0.5, 0], ["N", "4c", 0, 0.1346, 0.25], ["N", "4c", 0, 0.4072, 0.25], ["N", "4c", 0, 0.8716, 0.25], ["N", "16h", 0.2188, 0.3755, 0.5241]], "relaxed_in": "r²SCAN", "starting_structure": "a calculated one from the Alexandria database"}, "ground_state": {"method": "r²SCAN", "program": "our DFT code", "energy_above_hull_meV_per_atom": 6, "magnetic_order": "ferromagnetic", "kind_of_order_is_decided_in_this_method": false}, "notes_on_the_results": {"notes": ["The remaining notes are on the crystal's structure and ground state.", "The magnetic order is undecided, since the lowest states are too close to rank with confidence."]}, "run_times": {"this_property": ["Our DFT code, r²SCAN single point with density of states (22 atoms, 4×4×4 k-mesh, 648-point k-mesh for the density of states, spin-polarised): 50 s on 16 vCPUs (AMD EPYC)."]}}